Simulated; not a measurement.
{"formula": "Sr2MgSn2", "space_group": "C2/m", "property": "optical response and colour of a metal", "method": {"name": "r²SCAN", "program": "dft", "known_error": "In our tests on 21 metals, its reflectance near 633 nm missed the measured one by 4 percentage points in the median, but by 19 to 28 in copper, TiN and AuAl₂, and in an earlier test by 38 in VN."}, "notes": ["The spectrum is that of independent particles, without local fields or spin–orbit coupling. The free electrons' damping isn't calculated, but taken as 0.1 eV. The transitions between bands are smeared by 0.1 eV, and their lifetimes, which would smooth peaks and dips, are left out.", "A reflectance is a flat surface's at normal incidence, and the colour is that of its mirror reflection in daylight. They and ε are means over polarisations. The film is free-standing and has that mean ε, and the sunlight is AM1.5G. The sphere is far smaller than the wavelength, and a value for a range is a mean over photon energy."], "values": {"unscreened_plasma_energy_of_free_electrons_eV": null, "polarisation_of_plasmon_and_onset": "none, as they are those of the mean ε", "lowest_plasmon_eV": null, "interband_onset_eV": null, "reflectance_percent": {"450 nm": 52, "550 nm": 52, "633 nm": 48, "650 nm": 48}, "permittivity_at_633_nm": {"ε1": 13, "ε2": 19}, "interband_ε2": {"0.5 eV": 8.5, "0.75 eV": 8.8, "1 eV": 8.9, "1.25 eV": 13, "1.5 eV": 17, "2 eV": 20, "3 eV": 15, "5 eV": 4.6}, "colour_CIELAB": {"L*": 77, "a*": -3, "b*": 0, "C*": 3}, "sunlight_absorbed_by_an_opaque_piece_percent": 52, "daylight_through_a_10_nm_film_percent": 20, "width_of_hyperbolic_range_eV": 0.0, "absorption_of_a_small_sphere_in_water_um2_per_um3": {"400 to 700 nm": 12, "700 to 1350 nm": 3.0}, "mean_interband_ε2_from_800_to_2500_nm": 11}, "structure": {"cell": {"a": 12.314, "b": 5.018, "c": 11.842, "beta": 119.32}, "sites": [["Sr", "4i", 0.0026, 0, 0.1752], ["Sr", "4i", 0.1798, 0, 0.5997], ["Mg", "4i", 0.282, 0, 0.1331], ["Sn", "4i", 0.3619, 0, 0.9314], ["Sn", "4i", 0.4815, 0, 0.6175]], "relaxed_in": "r²SCAN", "starting_structure": "a calculated one from the Alexandria database"}, "ground_state": {"method": "r²SCAN", "program": "dft", "energy_above_hull_meV_per_atom": 37, "magnetic_order": "none"}, "notes_on_the_results": {"notes": ["In this method it is a semimetal, whose few free carriers depend on how the Fermi level is smeared. Their plasma energy comes out about 0.9 eV (1.1 along b, 0.9 nearly perpendicular to the bc plane and 0.6 at 4° from c), which is too rough to count as a value, and the plasmon gets none either.", "Up to 8 eV, the mean ε₂ of the transitions between bands has a local peak of 23 at 2.2 eV. It is already over 1 at 0.3 eV, the lowest energy that is looked at, so no onset is given.", "At 633 nm, depending on the polarisation, the reflectance runs from 42 to 52%, a contrast of 9 points by the unrounded values.", "The absorption of a small sphere of it in water has no strong, clear peak between 0.5 and 5 eV, but rises to 117 μm² per μm³ by 5 eV. The sphere's plasmon needs ε₁ near −3.5 and a small ε₂.", "From 2.30 eV to 3.18 eV, ε₁ is negative for one polarisation and positive for another. But to count as hyperbolic it has to be larger in size than ε₂ in both, and no such range is 0.05 eV wide. Within that stretch it comes nearest at 2.82 eV, where ε is −5.7 + 17i at 14° from a and 5.3 + 16i along b."]}, "run_times": {"this_property": ["r²SCAN single point with independent-particle optics (10 atoms, 225 k-points, 164 bands, k·p interpolation between the k-points): 66 s on 16 vCPUs (AMD EPYC)."]}}